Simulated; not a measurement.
{"formula": "CaMo3(BO3)4", "space_group": "C2", "property": "lattice thermal conductivity", "of": {"temperature_K": 600}, "method": {"name": "the phonons' Boltzmann equation with three-phonon, four-phonon and isotope scattering but none by spins, and wave-like tunnelling between branches, on forces from r²SCAN+U", "program": "The DFT code, phono3py 4.13 and FourPhonon 1.3, with our own scripts for the force constants", "known_error": "Our test against measurement left out runs that failed such a check."}, "notes": ["The crystal is taken as perfectly ordered, and any mixing of its elements on one kind of site, as in a solid solution, would usually lower the conductivity, and greatly if their masses differ widely.", "The forces are those of the ferromagnetic state that was calculated, at 0 K. Heat that the spins carry is left out, and so is their scattering of phonons. That scattering would lower the lattice's part, above all where the spins are disordered. In our test at 300 K, MnF₂, MnO and MnTe, and NiO and Fe₂O₃ with a U, came out at 0.7 to 1.4 times their measured conductivities, but Cr₂O₃ at 3.4 times.", "An element's sites are numbered in the order in which the structure lists them.", "Wavevectors q are in the reciprocal axes of the conventional cell. After ≡ comes the shortest equivalent one.", "The remaining notes are on the crystal's structure and ground state.", "The gap in r²SCAN+U may be too narrow, but a U on Mo or W can also open a gap in a crystal that is really a metal.", "r²SCAN+U can choose the wrong magnetic order, or give one to a crystal that really has none.", "With a U, an order of the d orbitals can distort a crystal far more than it really does."], "caution": "Some of these results are doubtful; see the notes after them.", "values": {"conductivity_W_per_m_K": null}, "structure": {"cell": {"a": 7.74, "b": 9.726, "c": 6.263, "beta": 111.65}, "sites": [["Ca", "2a", 0, 0, 0], ["Mo", "2a", 0, 0.4427, 0], ["Mo", "4c", 0.2261, 0.7698, 0.5499], ["B", "2b", 0, 0.0484, 0.5], ["B", "2b", 0, 0.4953, 0.5], ["B", "4c", 0.2204, 0.7223, 0.0563], ["O", "2b", 0, 0.6349, 0.5], ["O", "2b", 0, 0.906, 0.5], ["O", "4c", 0.0638, 0.4243, 0.3539], ["O", "4c", 0.0752, 0.1126, 0.3608], ["O", "4c", 0.1677, 0.7992, 0.1999], ["O", "4c", 0.1959, 0.5826, 0.0224], ["O", "4c", 0.1965, 0.2905, 0.08]], "relaxed_in": "r²SCAN+U (U = 2.7 eV on Mo)", "starting_structure": "a calculated one from the Alexandria database"}, "ground_state": {"method": "r²SCAN+U", "program": "dft", "energy_above_hull_meV_per_atom": 58, "magnetic_order": "ferromagnetic"}, "notes_on_the_results": {"notes": ["Those differ slightly, which adds to the error of any difference between the runs, and can by itself fail a check.", "The conductivity isn't settled, since the fitted force constants miss the cubic forces by 37.0%, where the limit is 25%. That is a failure of the fit, which in a magnet or a metal can come of the electrons changing their state as the atoms move.", "The solution itself came to 2.87 W/(m K), as a mean over directions. That and the figures below may be far off, and count as no values. The force constants were fitted to the forces in 70 randomly displaced supercells, with Born charges found by perturbation theory with PBEsol+U, on the crystal as relaxed in that, with a U of 4.38 eV on Mo.", "By direction, the solution came to 2.87 W/(m K) along a, 2.78 along b and 3.05 along c, and its principal values are 2.75, 2.78 and 3.07. The lowest lies 16° from the normal to b and c.", "The heat capacity is 3.21 MJ/(m³ K). In displacements as large as classical thermal motion's, the cubic forces are 21% of the harmonic ones. The strongest bonds set that figure, which says little of a loosely held atom. Over all the modes, most of which carry little heat, the phonons' widths are on average 4.0% of their frequencies. Four-phonon collisions make 18% of the scattering of those that carry the heat.", "Half of the heat is carried by phonons below 68 cm⁻¹, and nine tenths below 173, in a spectrum that reaches 1404 and whose widest gap runs from 755 to 954. Half is carried by free paths of over 17 nm, in modes that hold 0.46% of the heat capacity. Half is carried by phonons that are faster than 3.8 km/s, and half by those that live longer than 3.5 ps. These medians follow whichever modes still carry the heat, so more scattering can raise them.", "By frequency, in steps of 25 cm⁻¹ from zero, the shares of the heat are 4, 22, 29, 21, 7, 4, 3, 2, 2 and 1%, with 4% above 250. By branch, counted from the lowest at each wavevector, the first 6 carry 25, 33, 22, 2, 2 and 2%, and the other 54 together 14%.", "These are the 8 modes with the largest shares of the heat on this mesh of 350 wavevectors, each with its number of equivalent wavevectors, its frequency, speed and lifetime, and their joint share: branch 2 at q = (0, 0, 1/7), ×2, 30 cm⁻¹, 4.1 km/s, 32 ps, 4.8%; branch 3 at q = (0, 0, 1/7), ×2, 65 cm⁻¹, 7.9 km/s, 5.4 ps, 3.1%; branch 3 at q = (0, 1/5, 0), ×2, 59 cm⁻¹, 8.3 km/s, 5.6 ps, 2.9%; branch 3 at q = (1/5, 0, −1/7), ×2, 76 cm⁻¹, 7.6 km/s, 4.9 ps, 2.9%; branch 2 at q = (1/5, 1/5, 0), ×4, 37 cm⁻¹, 3.8 km/s, 12 ps, 2.9%; branch 1 at q = (0, 0, 1/7), ×2, 22 cm⁻¹, 3.2 km/s, 26 ps, 2.5%; branch 3 at q = (1/5, 1/5, −1/7), ×4, 98 cm⁻¹, 7.3 km/s, 2.8 ps, 2.4%; branch 2 at q = (0, 1/5, 1/7), ×4, 52 cm⁻¹, 5.2 km/s, 5.5 ps, 2.2%. The modes nearest Γ also stand for the longer waves that the mesh misses, so their shares, and those of the lowest frequencies, depend on the mesh. The four-phonon rates are sampled at random, so the lifetime and share of a mode that is scattered mostly that way can be far off.", "It would be 19% higher without four-phonon scattering, 1% higher with one isotope of each element, and the same by relaxation times. Tunnelling between modes gives 25% of it, or 0.71 W/(m K), which is left out of the shares of the heat above. Our own correction for the longest sound waves, which phono3py's mesh samples poorly, gives 14% of the conductivity. In grains of 100 nm, whose walls scatter every phonon, it is 2.43 W/(m K), or 85% as much. That includes 0.72 W/(m K) of tunnelling, which was calculated again with the walls' scattering added to the modes' widths. Of the heat in those grains, tunnelling aside, half is carried below 75 cm⁻¹ and nine tenths below 197, and the lowest three branches carry 76%. With tunnelling, the conductivity within such a grain is 2.44 W/(m K) along a, 2.43 along b and 2.53 along c. Tunnelling isn't calculated again for the mean values without four-phonon scattering and with one isotope of each element, but is held at 0.71 W/(m K).", "By the fitted force constants, the lowest optical mode at Γ is 101 cm⁻¹, with 41% of its kinetic energy on O (14% on O4), 36% on Mo (27% on Mo2) and 22% on Ca; and the lowest mode of the waves that double the cell, at the zone-boundary point q = (1, 0, 0) ≡ (0, 1, 0), is 61 cm⁻¹, with 50% of its kinetic energy on Mo (39% on Mo2 and 12% on Mo1) and 41% on O (14% on O2). A mode can be low because its atoms are heavy, so these shares needn't show which atom is held most loosely.", "At 600 K its phonons are strongly damped. Heat then also shifts their frequencies, which is left out, and can change the value by a third or more.", "A separate calculation of its harmonic spectrum, by frozen waves, found no imaginary mode at its own wavevectors.", "The remaining notes are on the crystal's structure and ground state.", "The crystal's relaxation began in space group R32 with 20 atoms in the primitive cell, and didn't keep that symmetry.", "A U works against bonds between atoms of Mo or W, and favours moments in their place. In this crystal, atoms of Mo or W have moments, and their polyhedra share edges or faces. Not all such neighbours really bond. But if these do, their moments, their couplings and the gap may be false, and a form with shorter bonds may be more stable. An oxide may also seem much more stable than it is: of 36 with such moments, the U lowered the energy above the hull in 28, and by over 100 meV per atom in 11."]}, "run_times": {"this_property": ["Drawing of randomly displaced supercells: 5 s on 4 vCPUs (AMD EPYC).", "r²SCAN+U single point, 65 runs (spin-polarised): from 91 s (120 atoms, 6 k-points) to 20 min (200 atoms, 2×2×2 k-mesh) on 16 vCPUs (AMD EPYC), summing to 6.4 h.", "r²SCAN+U single point, with its SCF unconverged, 5 runs (spin-polarised): from 16 min (120 atoms, 2×2×2 k-mesh) to 66 min (200 atoms, 6 k-points) on 16 vCPUs, summing to 3.1 h.", "r²SCAN+U single point, with its SCF unconverged (200 atoms, 2×2×2 k-mesh, spin-polarised): 39 min on 32 vCPUs (AMD EPYC).", "r²SCAN+U single point, 7 runs (spin-polarised): from 25 min (200 atoms, 2×2×2 k-mesh) to 2.2 h (160 atoms, 6 k-points) on 32 vCPUs, summing to 8.7 h.", "r²SCAN+U single point, 2 runs (200 atoms, spin-polarised): 28 min (4 k-points) and 38 min (6 k-points) on 16 vCPUs (AMD EPYC).", "r²SCAN+U single point, out of memory (200 atoms, 2×2×2 k-mesh, spin-polarised): 15 s on 32 vCPUs (AMD EPYC).", "PBEsol+U single point, 2 runs (40 atoms, 24 k-points, spin-polarised): 24 to 47 s each on 4 vCPUs (AMD EPYC).", "PBEsol+U single point, 3 runs (spin-polarised): from 21 s (20 atoms, 192 k-points) to 61 s (40 atoms, 96 k-points) on 16 vCPUs (AMD EPYC), summing to 2.2 min.", "PBEsol+U search for the lowest filling of the orbitals (40 atoms, 9 k-points, spin-polarised, light settings): 8.1 min on 4 vCPUs (AMD EPYC).", "PBEsol+U relaxation (40 atoms, 45 k-points, spin-polarised, 11 steps): 93 s on 16 vCPUs (AMD EPYC).", "PBEsol+U single point with band energies, 3 runs (20 atoms, 192 k-points, spin-polarised): from 26 s (bands at 30 k-points) to 42 s (bands at 186 k-points) on 16 vCPUs (AMD EPYC), summing to 97 s.", "PBEsol+U DFPT permittivity and Born charges with their ground state (20 atoms, 96 k-points, further k-points of its own for the field's response, spin-polarised): 71 s on 16 vCPUs (AMD EPYC).", "phono3py and FourPhonon, phonon Boltzmann transport with three-phonon scattering and randomly sampled four-phonon processes, after a fit of force constants to given forces (20 atoms, 350 three-phonon q-points): 17 min on 16 vCPUs (AMD EPYC).", "Together these used 476 vCPU-hours."]}}